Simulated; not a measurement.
{"formula": "Ba3Ir4Ge4", "space_group": "I-43m", "property": "relaxed structure and formation energy", "method": {"name": "r²SCAN", "program": "our DFT code", "known_error": "On alloys and other crystals with few anions or none in our tests, it missed measured formation enthalpies by 0.05 eV per atom and volumes by 1.5% on average. Its competing phases and elements may have used any of our builds. Put on one zero, their energies agreed within 0.13 meV per atom in nine of ten, but about one magnetic run in fifty ended in another state."}, "notes": ["A learned potential took the relaxation's first steps, and DFT finished it. No distortion of lower symmetry was looked for, except any that an order of spins or orbitals brings, so the crystal may be unstable against one.", "The values with spin–orbit coupling rest on a further run, with no atom moved. All the others leave it out. In our tests on six compounds, our DFT code and VASP differed by 0.01 eV per atom on average in the coupling's effect on the formation energy.", "The hull is built from a list of measured and predicted phases of these elements, in the same method. Most of those were relaxed by a learned potential and then loosely by DFT, which in a few left the potential's cell as it was.", "In our tests the cohesive energies of 22 transition metals missed by 0.4 eV per atom on average, and a compound carries its elements' errors in proportion.", "The states at the Fermi level are averaged over about 0.1 eV.", "The formation energy is relative to bcc Ba, fcc Ir and diamond Ge.", "Our list of phases has no other structure of this formula, so none was compared."], "structure": {"cell": {"a": 7.864}, "sites": [["Ba", "6b", 0, 0.5, 0.5], ["Ir", "8c", 0.1296, 0.1296, 0.1296], ["Ge", "8c", 0.3122, 0.3122, 0.3122]], "relaxed_in": "r²SCAN", "before_relaxation": {"source": "a calculated one, made by putting other elements into a structure from the Materials Project or the Crystallography Open Database and relaxing it with the learned potential PET-OMat", "space_group": "I-43m", "cell": {"a": 7.942}, "sites": [["Ba", "6b", 0, 0.5, 0.5], ["Ir", "8c", 0.1306, 0.1306, 0.1306], ["Ge", "8c", 0.3131, 0.3131, 0.3131]]}}, "values": {"formation_energy_eV_per_atom": -0.606, "energy_above_hull_meV_per_atom": 80, "cohesive_energy_eV_per_atom": 5.16, "band_gap_eV": 0.0, "states_at_fermi_level_per_eV_per_atom": 0.57, "unenhanced_sommerfeld_coefficient_mJ_per_K2_per_mol_of_atoms": 1.34, "density_g_per_cm3": 10.05, "volume_Å3_per_atom": 22.11, "magnetic_order": "none", "formation_energy_with_spin_orbit_eV_per_atom": -0.596, "band_gap_with_spin_orbit_eV": 0.0, "states_at_fermi_level_with_spin_orbit_per_eV_per_atom": 0.56, "dimensions_of_bonding": 3, "is_polar": false, "nearest_neighbours_Å": {"Ir–Ge": 2.49, "Ba–Ge": 3.22}, "neighbours": {"Ba": "8 Ge (4 at 3.22 and 4 at 3.77 Å), 4 Ir at 3.25 Å and 4 Ba at 3.93 Å", "Ir": "4 Ge (1 at 2.49 and 3 at 2.58 Å), 3 Ir at 2.88 Å and 3 Ba at 3.25 Å", "Ge": "4 Ir (1 at 2.49 and 3 at 2.58 Å) and 6 Ba (3 at 3.22 and 3 at 3.77 Å)"}, "lowest_mixture_of_other_formulas": [{"formula": "BaIrGe", "space_group": "P4/nmm", "share_of_atoms": 0.545, "formation_energy_eV_per_atom": -0.674, "structure_is_from": "OQMD"}, {"formula": "BaIr2Ge2", "space_group": "P2_1/c", "share_of_atoms": 0.455, "formation_energy_eV_per_atom": -0.701, "structure_is_by_analogy": true}], "energy_above_that_mixture_meV_per_atom": 80}, "notes_on_the_results": {"notes": ["The relaxed crystal is itself among the listed phases, one built by analogy with a form of Ca₃Ir₄Ge₄.", "No lower state came from starting with parallel or opposed spins."]}, "run_times": {"relaxation_and_ground_state": ["Our DFT code, r²SCAN single point, 8 runs (11 atoms): from 13 s (6×6×6 k-mesh, light settings) to 41 s (5×5×5 k-mesh, spin-polarised, light settings) on 4 vCPUs (Intel Xeon), summing to 3.1 min.", "Our DFT code, r²SCAN single point, 4 runs (22 atoms, 108 k-points, spin-polarised, light settings): 18 to 56 s each on 16 vCPUs (Intel Xeon), summing to 2.2 min.", "Our DFT code, r²SCAN relaxation (11 atoms, 6×6×6 k-mesh, 4 steps): 26 s on 4 vCPUs (Intel Xeon).", "Our DFT code, r²SCAN single point with band energies (11 atoms, 6×6×6 k-mesh, bands at 50 k-points): 36 s on 4 vCPUs (Intel Xeon).", "Our DFT code, r²SCAN single point with density of states (11 atoms, 5×5×5 k-mesh, 10×10×10 k-mesh for the density of states): 35 s on 4 vCPUs (Intel Xeon).", "Our DFT code, r²SCAN+SOC single point with density of states (11 atoms, 5×5×5 k-mesh, 10×10×10 k-mesh for the density of states): 37 s on 16 vCPUs (Intel Xeon).", "Together these used 65 vCPU-minutes."]}}